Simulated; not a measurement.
{"formula": "La2C2Te", "space_group": "C2/c", "property": "plasma frequency and Fermi velocity", "method": {"name": "r²SCAN", "program": "The DFT code and BoltzTraP2 26.3.1", "known_error": "In our tests on 28 metals, its plasma frequencies missed the measured ones by 13% in the median and were mostly too high, most of all in the magnets Fe and FeSn, at 1.7 and 2.6 times the measured."}, "notes": ["BoltzTraP2 interpolated the bands from 5368 irreducible k-points. The sums over the Fermi surface are at 300 K, without spin–orbit coupling. The plasma frequency is Drude's, unscreened. All electrons are taken to have one mean free path λ, which isn't calculated. Correlations that make electrons heavier are left out."], "caution": "Some of these results are doubtful; see the notes after them.", "values": {"plasma_frequency_eV": 1.11, "rms_fermi_velocity_1e5_m_per_s": 2.76, "resistivity_times_mean_free_path_1e-16_ohm_m2": 123, "lowest_plasma_frequency_eV": 0.45, "highest_plasma_frequency_eV": 1.51, "resistivity_times_mean_free_path_along_best_axis_1e-16_ohm_m2": 73.2, "resistivity_times_mean_free_path_along_worst_axis_1e-16_ohm_m2": 593}, "structure": {"cell": {"a": 15.044, "b": 4.395, "c": 7.411, "beta": 101.38}, "sites": [["La", "8f", 0.1485, 0.1985, 0.142], ["C", "8f", 0.2313, 0.3683, 0.5311], ["Te", "4e", 0, 0.7083, 0.25]], "relaxed_in": "r²SCAN", "starting_structure": "a calculated one from the Alexandria database"}, "ground_state": {"method": "r²SCAN", "program": "dft", "energy_above_hull_meV_per_atom": 15, "magnetic_order": "none"}, "notes_on_the_results": {"notes": ["The plasma frequency is 1.51 eV along b, 1.12 along c and 0.45 normal to the bc plane, with a root mean square of 1.11. On their own k-mesh, these sums have 0.15 states per eV and atom at the Fermi level.", "The resistivity times λ is 73.2 × 10⁻¹⁶ Ω m² along b, 110 along c and 593 normal to the bc plane, with a harmonic mean of 123.", "In this method it has few carriers, whose number rests on a slight overlap of the bands, so these figures are only rough.", "The remaining notes are on the crystal's structure and ground state.", "The crystal lies 15 meV per atom above another structure of this formula, one from our own calculations in space group C2/m.", "The ground state's bands, in r²SCAN, touch or overlap only slightly, and that functional can close a real gap."]}, "run_times": {"this_property": ["r²SCAN single point with band energies, 11 runs (10 atoms, 225 k-points): from 12 s (bands at 104 k-points) to 58 s (bands at 1,789 k-points) on 16 vCPUs (AMD EPYC), summing to 5.6 min.", "BoltzTraP2, band interpolation and Boltzmann transport, 4 runs (10 atoms, 4 bands): from 2 s (104 irreducible k-points) to 12 s (1,886 irreducible k-points) on 4 vCPUs (Intel Xeon), summing to 20 s.", "BoltzTraP2, band interpolation and Boltzmann transport (10 atoms, 4 bands, 5,368 irreducible k-points): 66 s on 32 vCPUs (Intel Xeon).", "Together these used 2.1 vCPU-hours."]}}